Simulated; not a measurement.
{"formula": "C44H28LiN4", "space_group": "P-1", "property": "orbital make-up of the electronic states", "method": {"name": "r²SCAN+rVV10, with Löwdin's projections of the states", "program": "our DFT code", "known_error": "In our tests on 61 crystals, our DFT code and VASP agreed within 0.05 eV on a centre and 1 point on a share nine times in ten, but another choice of orbitals often changes a share by 10 to 60% of itself, and typically moves a centre by 0.1 eV, or by 0.3 for an early metal's d and 0.7 for a metal's p."}, "notes": ["Our DFT code projects the states on free atoms' orbitals, made orthogonal by Löwdin's method, and our own script averages over energy, so counts and shares are approximate.", "A shell's centre is the mean energy of the middle 80% of its filled states, over all its element's atoms, and its marks are the means around their 10% and 90% points. Its count includes its share of the bonds, so a formally empty shell has one too.", "Energies are from the valence-band top, and states are counted down to −12 eV. A shell may have gaps between its marks, so its centre is a mean and needn't be a level. Weight in a distant band can pull a mark far out, and the centre too.", "The shares of the highest filled and the lowest empty state are means over any states that are degenerate with them. Those within 0.3 eV can differ, since a flatter band nearby can outweigh that state.", "The rest of the states lies in shells that aren't named, such as most elements' outer s, or in no orbital, as between the atoms. Most metals' empty p shells aren't projected on, so their neighbours' counts and shares take in part of that weight.", "The remaining notes are on the crystal's structure and ground state.", "r²SCAN+rVV10 can choose the wrong magnetic order, or give one to a crystal that really has none."], "caution": "Some of these results are doubtful; see the notes after them.", "values": {"filled_shells": {"C 2p": {"electrons_per_atom": 2.8, "centre_eV": -5.0, "lower_mark_eV": -9.5, "upper_mark_eV": -1.4}, "N 2p": {"electrons_per_atom": 3.6, "centre_eV": -3.55, "lower_mark_eV": -8.4, "upper_mark_eV": -1.0}, "H 1s": {"electrons_per_atom": 0.7, "centre_eV": -6.32, "lower_mark_eV": -10.0, "upper_mark_eV": -3.6}}, "shares_within_0.3_eV_of_the_valence_band_top_percent": {"C 2p": 88, "N 2p": 10, "the rest": 1}, "shares_within_0.3_eV_of_the_conduction_band_bottom_percent": {"C 2p": 68, "N 2p": 29, "the rest": 3}, "shares_of_the_highest_filled_state_percent": {"C 2p": 94, "N 2p": 4, "the rest": 1}, "shares_of_the_lowest_empty_state_percent": {"C 2p": 67, "N 2p": 29, "the rest": 3}}, "structure": {"cell": {"a": 6.365, "b": 10.177, "c": 11.978, "alpha": 93.4, "beta": 100.02, "gamma": 101.08}, "sites": [["Li", "1a", 0, 0, 0], ["C", "2i", 0.0326, 0.9153, 0.7536], ["C", "2i", 0.0072, 0.5866, 0.1934], ["C", "2i", 0.0298, 0.7256, 0.2057], ["C", "2i", 0.1202, 0.3209, 0.4288], ["C", "2i", 0.1529, 0.9555, 0.6652], ["C", "2i", 0.1576, 0.5298, 0.1459], ["C", "2i", 0.174, 0.173, 0.267], ["C", "2i", 0.1909, 0.3892, 0.5367], ["C", "2i", 0.2015, 0.8079, 0.1702], ["C", "2i", 0.2507, 0.2447, 0.3822], ["C", "2i", 0.3196, 0.0635, 0.8358], ["C", "2i", 0.3136, 0.1968, 0.1872], ["C", "2i", 0.3328, 0.0478, 0.7167], ["C", "2i", 0.3292, 0.612, 0.1105], ["C", "2i", 0.3531, 0.7523, 0.1217], ["C", "2i", 0.3937, 0.3836, 0.5996], ["C", "2i", 0.3963, 0.7168, 0.8877], ["C", "2i", 0.4409, 0.191, 0.0304], ["C", "2i", 0.4535, 0.2384, 0.4471], ["C", "2i", 0.4634, 0.1616, 0.9167], ["C", "2i", 0.4768, 0.7116, 0.7902], ["C", "2i", 0.4752, 0.6918, 0.4457], ["N", "2i", 0.1368, 0.9819, 0.8561], ["N", "2i", 0.268, 0.1387, 0.078], ["H", "2i", 0.0371, 0.6739, 0.6209], ["H", "2i", 0.0861, 0.2298, 0.7566], ["H", "2i", 0.1277, 0.477, 0.7792], ["H", "2i", 0.1036, 0.9222, 0.5756], ["H", "2i", 0.0867, 0.4468, 0.5716], ["H", "2i", 0.1432, 0.4215, 0.1367], ["H", "2i", 0.2185, 0.9161, 0.1787], ["H", "2i", 0.2405, 0.6657, 0.9025], ["H", "2i", 0.3176, 0.697, 0.3963], ["H", "2i", 0.4018, 0.6521, 0.7108], ["H", "2i", 0.4562, 0.1031, 0.6765], ["H", "2i", 0.4507, 0.4369, 0.6837], ["H", "2i", 0.4485, 0.5678, 0.0753], ["H", "2i", 0.4465, 0.8229, 0.5871]], "relaxed_in": "r²SCAN+rVV10", "starting_structure": "a measured one from the Crystallography Open Database"}, "ground_state": {"method": "r²SCAN+rVV10", "program": "our DFT code", "energy_above_hull_meV_per_atom": 206, "magnetic_order": "antiferromagnetic", "kind_of_order_is_decided_in_this_method": false}, "notes_on_the_results": {"notes": ["What a shell has below the lowest energy that is counted, as in the 2s bands of N, O and F, is left out, so its count can be short. That limit may run through a band here, so the marks and centres of H 1s may depend on it.", "The remaining notes are on the crystal's structure and ground state.", "Its volume ends 5% smaller than in the measured structure from which it began. The calculation leaves out thermal and zero-point expansion.", "The magnetic order is undecided, since the lowest states are too close to rank with confidence. Each spin is spread over several atoms or lies between them. The spin density's absolute value adds up to 2.18 μB per formula unit, and the moments within atomic spheres, without their signs, to 0.85. The state that counts as parallel spins has a net moment of 1.00 μB per formula unit, though part of that state's own spin density is opposed, so that its absolute value adds up to 2.15.", "Where a spin is spread over several atoms, as here, the gap in r²SCAN+rVV10 was typically about half of HSE06's in our tests."]}, "run_times": {"this_property": ["Our DFT code, r²SCAN+rVV10 single point with density of states (154 atoms, 3×3×3 k-mesh, 150-point k-mesh for the density of states, spin-polarised): 26 min on 16 vCPUs (Intel Xeon)."]}}